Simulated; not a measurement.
{"formula": "Ca2Ni4RhSb3", "space_group": "P-4m2", "property": "plasma frequency and Fermi velocity", "method": {"name": "r²SCAN", "program": "The DFT code and BoltzTraP2 26.3.1", "known_error": "In our tests on 28 metals, its plasma frequencies missed the measured ones by 13% in the median and were mostly too high, most of all in the magnets Fe and FeSn, at 1.7 and 2.6 times the measured."}, "notes": ["BoltzTraP2 interpolated the bands from 429 irreducible k-points. The sums over the Fermi surface are at 300 K, without spin–orbit coupling. The plasma frequency is Drude's, unscreened. All electrons are taken to have one mean free path λ, which isn't calculated. Correlations that make electrons heavier are left out.", "These are the figures of the magnetic order that is given, and can change much with that order.", "The remaining notes are on the crystal's structure and ground state.", "The magnetic orders were compared without spin–orbit coupling, which is strong on Rh, and can change which is lowest."], "caution": "The crystal's structure or ground state is in some doubt; see the notes after the results.", "structure": {"cell": {"a": 4.211, "c": 10.403}, "sites": [["Ca", "2g", 0, 0.5, 0.2531], ["Ni", "1a", 0, 0, 0], ["Ni", "1b", 0.5, 0.5, 0], ["Ni", "2g", 0, 0.5, 0.6296], ["Rh", "1c", 0.5, 0.5, 0.5], ["Sb", "1d", 0, 0, 0.5], ["Sb", "2g", 0, 0.5, 0.8678]], "relaxed_in": "r²SCAN", "starting_structure": "a calculated one from the Alexandria database"}, "values": {"plasma_frequency_eV": 3.27, "rms_fermi_velocity_1e5_m_per_s": 3.07, "resistivity_times_mean_free_path_1e-16_ohm_m2": 15.4, "lowest_plasma_frequency_eV": 1.36, "highest_plasma_frequency_eV": 3.89, "resistivity_times_mean_free_path_along_best_axis_1e-16_ohm_m2": 11.1, "resistivity_times_mean_free_path_along_worst_axis_1e-16_ohm_m2": 71.8}, "ground_state": {"method": "r²SCAN", "program": "dft", "energy_above_hull_meV_per_atom": 77, "magnetic_order": "antiferromagnetic", "kind_of_order_is_decided_in_this_method": false}, "notes_on_the_results": {"notes": ["The plasma frequency is 3.89 eV in the ab plane and 1.36 along c, with a root mean square of 3.27. On their own k-mesh, these sums have 0.80 states per eV and atom at the Fermi level.", "The resistivity times λ is 11.1 × 10⁻¹⁶ Ω m² in the ab plane and 71.8 along c, with a harmonic mean of 15.4.", "The remaining notes are on the crystal's structure and ground state.", "The magnetic order is undecided, since the lowest states are too close to rank with confidence. DFT often gives a metal weak moments that the real one lacks, so this one's may not be real."]}, "run_times": {"this_property": ["r²SCAN single point with band energies, 11 runs (20 atoms, 288 k-points, spin-polarised): from 58 s (bands at 77 k-points) to 6.7 min (bands at 160 k-points) on 16 vCPUs, summing to 33 min.", "BoltzTraP2, band interpolation and Boltzmann transport, 4 runs (20 atoms, 30 bands): from 6 s (40 irreducible k-points) to 11 s (429 irreducible k-points) on 4 vCPUs, summing to 31 s.", "Together these used 8.9 vCPU-hours."]}}